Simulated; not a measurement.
{"formula": "Sr2NpO5", "space_group": "C2/c", "property": "relaxed structure and formation energy", "method": {"name": "r²SCAN", "program": "dft", "known_error": "On compounds of Pa to Cm in our tests, with or without rVV10, it missed over 50 measured formation enthalpies by 0.07 to 0.08 eV per atom and 147 volumes by 2.2% on average."}, "notes": ["A learned potential took the relaxation's first steps, and DFT finished it. No distortion of lower symmetry was looked for, except any that an order of spins or orbitals brings, so the crystal may be unstable against one.", "The values with spin–orbit coupling rest on a further run, with no atom moved and the spins started along c. All the others leave it out. With Pa to Cm we haven't tested the coupling's effect on the formation energy against measurement, and it can differ much between functionals and between programs.", "The hull is built from a list of measured and predicted phases of these elements, in the same method. Most of those were relaxed by a learned potential and then loosely by DFT, which in a few left the potential's cell as it was.", "In our tests the cohesive energies of Th to Cm missed by up to 1 eV per atom.", "A label such as O1 counts that element's sites, in the structure's order.", "The formation energy is relative to fcc Sr (ferromagnetic in r²SCAN, unlike the real metal; the moments lower that metal by about 8 meV per Sr atom), α-Np and O₂ molecules.", "A partly filled 5f shell has several states in r²SCAN, and a calculation can end in one that is up to 0.1 eV per atom above the lowest, with another gap and another ranking of the magnetic orders.", "The moments on neptunium are the spins alone, without the orbital moment, which opposes the spin and is usually as large or larger. The real moments on neptunium, and their order, may be quite different, or they may vanish.", "Neptunium has no stable isotope, so this crystal is radioactive.", "Its gap is called direct or indirect in the zone of the magnetic cell, which is twice as large as the crystal's primitive cell and folds its bands. r²SCAN puts the filled 5f levels of neptunium too high and the empty ones too low, so the real gap may be much wider than r²SCAN's, as it was by 1.5 to 2 eV in our tests of three dioxides.", "With spin–orbit coupling a gap in r²SCAN is usually too narrow, so it needn't be nearer the real one than the gap without.", "r²SCAN can choose the wrong magnetic order, or give one to a crystal that really has none."], "caution": "Some of these results are doubtful; see the notes after them.", "structure": {"cell": {"a": 11.764, "b": 5.687, "c": 8.159, "beta": 109.82}, "sites": [["Sr", "8f", 0.1695, 0.4638, 0.3335], ["Np", "4a", 0, 0, 0], ["O", "4e", 0, 0.1432, 0.25], ["O", "8f", 0.1312, 0.2264, 0.0273], ["O", "8f", 0.1358, 0.2433, 0.6009]], "relaxed_in": "r²SCAN", "before_relaxation": {"source": "a calculated one from the Alexandria database", "space_group": "C2/c", "cell": {"a": 11.881, "b": 5.732, "c": 8.215, "beta": 109.88}, "sites": [["Sr", "8f", 0.1698, 0.4644, 0.3331], ["Np", "4a", 0, 0, 0], ["O", "4e", 0, 0.1414, 0.25], ["O", "8f", 0.1302, 0.2288, 0.0267], ["O", "8f", 0.1363, 0.2413, 0.6011]]}}, "values": {"formation_energy_eV_per_atom": -3.285, "energy_above_hull_meV_per_atom": 0, "cohesive_energy_eV_per_atom": 6.05, "band_gap_eV": 1.95, "gap_is_direct": true, "least_direct_gap_eV": 1.95, "density_g_per_cm3": 6.37, "volume_Å3_per_atom": 16.05, "magnetic_order": "antiferromagnetic", "kind_of_order_is_decided_in_this_method": true, "net_moment_μB_per_formula_unit": 0.0, "formation_energy_with_spin_orbit_eV_per_atom": -3.319, "band_gap_with_spin_orbit_eV": 1.59, "dimensions_of_bonding": 3, "is_polar": false, "nearest_neighbours_Å": {"Np–O": 1.96, "Sr–O": 2.45}, "neighbours": {"Sr": "7 O at 2.45 to 2.74 Å", "Np": "6 O (2 at 1.96, 2 at 2.06 and 2 at 2.20 Å) [NpO₆ octahedron, uneven bonds, angles 83 to 97°]", "O1": "2 Np at 2.20 Å (136° apart) and 2 Sr at 2.62 Å", "O2": "1 Np at 1.96 Å and 3 Sr (1 at 2.51, 1 at 2.69 and 1 at 2.74 Å)", "O3": "1 Np at 2.06 Å and 3 Sr (1 at 2.45, 1 at 2.47 and 1 at 2.66 Å)"}, "shortest_distances_of_other_pairs_Å": {"Sr–Sr": 3.66, "Sr–Np": 3.66}, "lowest_mixture_of_other_formulas": [{"formula": "Sr3NpO6", "space_group": "R-3", "share_of_atoms": 0.625, "formation_energy_eV_per_atom": -3.258, "structure_is_from": "Alexandria"}, {"formula": "SrNpO4", "space_group": "Pbcm", "share_of_atoms": 0.375, "formation_energy_eV_per_atom": -3.276, "structure_is_by_analogy": true}], "energy_above_that_mixture_meV_per_atom": -20}, "notes_on_the_results": {"notes": ["The lowest orders that were compared lie within 1 meV per magnetic atom of each other, so in this method the crystal would order only below about 10 K, if at all, unless other pairs of spins couple more strongly.", "Through its 7 O, Sr shares edges with 6 Sr and 3 Np, and corners with 1 Sr and 2 Np. Through its 6 O, Np shares edges with 6 Sr, and corners with 4 Sr and 2 Np (Np–O–Np 136°).", "Another structure of this formula, one built by analogy with a form of Sr₂UO₅, in space group P2_1/c, is level with the crystal, and has nearly the same volume."]}, "run_times": {"relaxation_and_ground_state": ["The learned potential PET-OMat, first guess at the structure, which DFT may not use (16 atoms): 11 s on 4 vCPUs (Intel Xeon).", "r²SCAN single point, 6 runs (16 atoms): from 12 s (36 k-points, light settings) to 58 s (48 k-points, spin-polarised, light settings) on 4 vCPUs (Intel Xeon), summing to 3.9 min.", "r²SCAN single point, 17 runs (spin-polarised): from 13 s (32 atoms, 18 k-points, light settings) to 3.8 min (32 atoms, 120 k-points) on 16 vCPUs, summing to 15 min.", "r²SCAN relaxation (16 atoms, 36 k-points, spin-polarised, 7 steps): 44 s on 16 vCPUs (AMD EPYC).", "r²SCAN single point with band energies, 3 runs (32 atoms, spin-polarised): from 43 s (12 k-points, bands at 13 k-points) to 2.2 min (120 k-points, bands at 59 k-points) on 16 vCPUs, summing to 5.1 min.", "r²SCAN+SOC single point with band energies, 2 runs (32 atoms, 12 k-points): 3.0 min (bands at 13 k-points) and 1.8 h (with a search for the band edges over many further k-points) on 16 vCPUs.", "Together these used 35 vCPU-hours."]}}